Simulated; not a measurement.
{"formula": "Sr2Ca6Mn8O23", "space_group": "Pmm2", "property": "orbital make-up of the electronic states", "method": {"name": "r²SCAN+U (U = 1.7 eV on Mn), with Löwdin's projections of the states", "program": "our DFT code", "known_error": "In our tests on eleven compounds of Cr to Ni, VASP's U, which acts on other orbitals than our DFT code's, gave the d states 1 to 9 points more of the valence edge, in one made the lowest empty state another band's, and moved the d states' centre up by up to 0.4 eV and the anion's p down by up to 0.6 in the five where those were compared, while another choice of orbitals often changes a share by 10 to 60% of itself."}, "notes": ["Our DFT code projects the states on free atoms' orbitals, made orthogonal by Löwdin's method, and our own script averages over energy, so counts and shares are approximate.", "A shell's centre is the mean energy of the middle 80% of its filled states, over all its element's atoms, and its marks are the means around their 10% and 90% points. Its count includes its share of the bonds, so a formally empty shell has one too.", "What a shell has below the lowest energy that is counted, as in the 2s bands of N, O and F, is left out, so its count can be short.", "Energies are from the Fermi level, and states are counted down to −12 eV. A shell may have gaps between its marks, so its centre is a mean and needn't be a level. Weight in a distant band can pull a mark far out, and the centre too.", "The U lowers the filled states of the shell that it acts on and raises the empty ones, so these figures depend on its size.", "Densities of states are of both spins, and are converged to about 5%, except beside narrow peaks and in dips. Those at the Fermi level are averaged over about 0.1 eV, so beside a steep edge they take in its tail.", "The rest of the states lies in shells that aren't named, such as most elements' outer s, or in no orbital, as between the atoms. Most metals' empty p shells aren't projected on, so their neighbours' counts and shares take in part of that weight.", "The empty d shells of Sr and Ca are projected on for the shares, and not for the counts.", "The d shells of Sr and Ca are wide enough to take in part of the neighbours' states, so their weight at the Fermi level can be too high.", "The remaining notes are on the crystal's structure and ground state.", "A non-collinear magnetic order, of which none was calculated, may be lower.", "r²SCAN+U can choose the wrong magnetic order, or give one to a crystal that really has none."], "caution": "The crystal's structure or ground state is in some doubt; see the notes after the results.", "values": {"filled_shells": {"Mn 3d": {"electrons_per_atom": 4.8, "centre_eV": -4.74, "lower_mark_eV": -6.5, "upper_mark_eV": -1.7}, "O 2p": {"electrons_per_atom": 5.1, "centre_eV": -3.42, "lower_mark_eV": -6.1, "upper_mark_eV": -1.5}}, "states_at_the_fermi_level_per_eV_per_atom": 0.07, "mean_states_per_eV_per_atom_in_ranges_from_the_fermi_level": {"−1.5 to 0 eV": 0.27, "−0.3 to 0 eV": 0.054, "0 to 0.3 eV": 0.076, "0 to 1.5 eV": 0.13}, "shares_at_the_fermi_level_percent": {"Mn 3d": 60, "O 2p": 30, "Ca 3d": 1, "the rest": 9}, "states_at_the_fermi_level_per_eV_per_atom_of_its_element": {"Sr 4d": 0.003, "Ca 3d": 0.003, "Mn 3d": 0.2, "O 2p": 0.036}}, "structure": {"cell": {"a": 7.487, "b": 7.668, "c": 7.448}, "sites": [["Sr", "2g", 0, 0.244, 0.0001], ["Ca", "2g", 0, 0.243, 0.4871], ["Ca", "2h", 0.5, 0.2438, 0.4842], ["Ca", "2h", 0.5, 0.2469, 0.002], ["Mn", "2e", 0.2502, 0, 0.7418], ["Mn", "2e", 0.2531, 0, 0.2461], ["Mn", "2f", 0.2496, 0.5, 0.2488], ["Mn", "2f", 0.263, 0.5, 0.7361], ["O", "1a", 0, 0, 0.286], ["O", "1a", 0, 0, 0.6952], ["O", "1b", 0, 0.5, 0.2011], ["O", "1c", 0.5, 0, 0.1973], ["O", "1c", 0.5, 0, 0.7908], ["O", "1d", 0.5, 0.5, 0.2954], ["O", "1d", 0.5, 0.5, 0.6774], ["O", "2e", 0.2148, 0, 0.9933], ["O", "2e", 0.3006, 0, 0.495], ["O", "2f", 0.1867, 0.5, 0.4981], ["O", "2f", 0.2879, 0.5, 0.9903], ["O", "4i", 0.2371, 0.2533, 0.7394], ["O", "4i", 0.2565, 0.2499, 0.2505]], "relaxed_in": "r²SCAN+U (U = 1.7 eV on Mn)", "starting_structure": "a calculated one from the Materials Project"}, "ground_state": {"method": "r²SCAN+U", "program": "our DFT code", "energy_above_hull_meV_per_atom": 56, "magnetic_order": "ferrimagnetic", "kind_of_order_is_decided_in_this_method": false}, "notes_on_the_results": {"notes": ["Within 1.5 eV of the Fermi level the density of states, per eV and atom and averaged over about 0.1 eV, is highest (1.30) at the lower end of that range. Within 1.5 eV of the Fermi level it is lowest (0.017) at −0.65 eV.", "The remaining notes are on the crystal's structure and ground state.", "The magnetic order is undecided, since the lowest states are too close to rank with confidence.", "In its magnetic order, a distortion shifts atoms by up to 0.03 Å, which is averaged out in the structure that is given.", "The electrons with a U may settle in several states, and this is the lowest that a search found in this cell.", "The crystal comes out as a metal with its U, which suits insulators: a U favours moments, and an order of charges or orbitals that would open a gap can be missed."]}, "run_times": {"this_property": ["Our DFT code, r²SCAN+U single point with density of states, 2 runs (39 atoms, 5×5×5 k-mesh, 9×9×9 k-mesh for the density of states, spin-polarised): 13 min each on 16 vCPUs (AMD EPYC).", "Of these, the runs added for the analysis of the shells (methods run: r²SCAN+U) used 3.4 vCPU-hours.", "Of these, the runs added for the analysis of the Fermi level (methods run: r²SCAN+U) used 3.5 vCPU-hours.", "A calculation may also rest on runs that weren't added for it."]}}